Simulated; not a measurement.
{"formula": "Ni5Pt6", "space_group": "P1", "property": "Bader charges", "method": {"name": "r²SCAN, with Bader's analysis of the density", "program": "our DFT code", "known_error": "In our tests on over 100 crystals, our DFT code's and VASP's mean charges of an element differed by 0.01 e in the median, and by about 0.3 e at most, in perchlorates, where our DFT code's match a calculation with all the electrons."}, "notes": ["Sites are numbered by element in the order of the structure's list, and are given only where an element's atoms differ by 0.05 e or more.", "A Bader charge is not an oxidation state: in a salt it's usually smaller, and in an alloy it also counts how the atoms share the space.", "Our own script averages the atoms' charges, and gives any maximum of the density on a bond between two like atoms of a non-metal or metalloid to those atoms.", "Electrons between the atoms, as in an electride, count as an atom's unless the density has a maximum there.", "The values leave out spin–orbit coupling.", "The remaining notes are on the crystal's structure and ground state.", "r²SCAN can give a metal moments that are too large, or that the real one lacks, and can choose the wrong order."], "structure": {"cell": {"a": 4.587, "b": 5.988, "c": 6.02, "alpha": 107.52, "beta": 104.83, "gamma": 97.57}, "sites": [["Ni", "1a", 0, 0, 0], ["Ni", "1a", 0.0936, 0.8238, 0.3613], ["Ni", "1a", 0.3593, 0.2673, 0.4498], ["Ni", "1a", 0.7317, 0.5494, 0.9075], ["Ni", "1a", 0.9136, 0.1846, 0.6322], ["Pt", "1a", 0.1878, 0.6267, 0.7243], ["Pt", "1a", 0.2649, 0.4516, 0.0836], ["Pt", "1a", 0.4604, 0.099, 0.8083], ["Pt", "1a", 0.5435, 0.9146, 0.1849], ["Pt", "1a", 0.6535, 0.74, 0.5504], ["Pt", "1a", 0.8241, 0.3625, 0.2752]], "relaxed_in": "r²SCAN", "starting_structure": "a calculated one from the Alexandria database"}, "values": {"mean_charges_e": {"Ni": 0.4, "Pt": -0.33}, "charges_of_unlike_sites_e": {"Pt1": -0.3, "Pt2": -0.31, "Pt3": -0.39, "Pt4": -0.39, "Pt5": -0.3, "Pt6": -0.29}, "mean_basin_volumes_Å3": {"Ni": 10.4, "Pt": 16.1}}, "ground_state": {"method": "r²SCAN", "program": "our DFT code", "energy_above_hull_meV_per_atom": 48, "magnetic_order": "ferromagnetic"}, "run_times": {"this_property": ["Our DFT code, r²SCAN single point with Bader charges (11 atoms, 616 k-points, spin-polarised): 9.1 min on 16 vCPUs (AMD EPYC)."]}}